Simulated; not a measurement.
{"property": "binding energies and charge levels of a defect pair", "host": "zinc-blende AlAs", "formula": "AlAs", "space_group": "F-43m", "defect": "a vacancy of Al next to an interstitial H", "symbol": "v_Al–H_i", "method": "The defects' values and the gaps are calculated by DFT, and not measured. The main ones are the hybrid HSE06's, with r²SCAN's beside them where those were obtained. The program is the DFT code (and for some runs version 0.2.0), a plane-wave PAW code, at 420 eV, with one mean-value k-point in each supercell. In every functional the cell is held at r²SCAN's lattice, and the host's sites and the distances between them are r²SCAN's. At each charge r²SCAN relaxed many starts in the small cell (sites, bonds made or broken, spins and random moves), and the best of those in the main cell. HSE06 then relaxed the best few at the charges that might be stable, with further starts where a carrier might settle on one atom. In the main cell the lowest states' energies add r²SCAN's change from that k-point to a 2×2×2 mesh. Charged cells have Kumagai and Oba's correction (Phys. Rev. B 89, 195205), by our own code, with the static permittivity. Band edges are the perfect crystal's in the same functional, a hybrid's from a coarse mesh plus r²SCAN's change to a fine one, and they aren't shifted to the measured gap. As a check of the size, r²SCAN's lowest structures were relaxed again in the large cell. There is no spin–orbit coupling, dispersion term or vibrational energy. Each run's spin is collinear and fixed. Open shells with no net spin were tried only on dangling bonds in a covalent crystal, or where some moments had turned over by themselves. Holes on separate anions were mostly tried only with parallel spins, so their net spin is undecided.", "known_error": "Against 60 measured levels of pairs, most of them in Si and none a deep one in an oxide, this method's HSE06 missed by 0.09 eV on average and by at most 0.42, so close levels or spins may be in the wrong order, and 14 of the 60 came out metastable or at or beyond a band's edge. Against 18 measured binding energies HSE06 missed by 0.21 eV on average and by at most 0.74, nearly always binding too strongly. Other functionals' values weren't checked against measurements. Levels in wide-gap oxides and nitrides are probably less sure, since they move with the share of exact exchange. The large cell moved about 95% of r²SCAN's levels and bindings by 0.09 eV or less, though it tends to move a layered host's further. Searching 61 defects again, with three times the random moves, found a lower state in HSE06 for 5 of them, by 0.2 to 0.5 eV, and at 7 of 183 stable charges.", "definitions": "The two parts are nearest neighbours of their kinds of site, and an interstitial lies beside its partner or on an atom beside it. A binding energy is the separate parts' energy less the pair's, so it's positive where they attract. At a fixed charge the parts share it in the cheapest way that their counted states allow, which may leave a hole (h⁺) or an electron (e⁻) to the crystal. At a given Fermi level each has its own stable charge, and electrons come and go at that level. A neutral defect is the lowest of its neutral state and its charged ones with their carriers given to the crystal, at the band's edge or self-trapped. Each charge has the lowest sites, shape and spin that were found for it, so a level may join states on unlike sites. Levels are thermodynamic. Stable charges, structures and unlabelled values are HSE06's. A level at or just beyond an edge is of a localised state, and may lie inside the real gap, above all where HSE06's is too narrow. Another functional's values are for the same charges, from its own valence band, and may lie outside its own gap. They're left out where no such state was obtained in it, or its lowest isn't counted. A state isn't counted if a carrier has over 30% of its weight spread on the far half of the atoms, so shallow, hydrogen-like levels are missing, and such a donor or acceptor shows as charged across the gap. Nor is one in which the host breaks down at an extreme charge, by joining its anions with more holes than the parts bring or by further atoms leaving their sites, though most that have a milder charge's shape do count, as do most pairs with v_O at +2. Such states weren't searched in full. A state's energy is its cell's less the perfect cell's, with its electrons exchanged at the valence band's top and no reservoir for its atoms. Its nearest atoms are in Å from its middle. An atom's moment is the spin in its share of the cell, which can be a neighbour's dangling bond's. A small v is a vacancy.", "notes_with_values_in_HSE06_unless_they_name_another_method": ["Some of these results are doubtful; see the notes after them."], "band_gap_eV": {"HSE06": 2.09, "r2SCAN": 1.82}, "binding_energies": {"at_fixed_charge": [{"reaction": "v_Al(0) + H_i(+1) → v_Al–H_i(+1)", "binding_eV": {"HSE06": 1.33, "r2SCAN": 1.31, "r2SCAN_in_the_large_cell": 1.31}}, {"reaction": "v_Al(-1) + H_i(+1) → v_Al–H_i(0)", "binding_eV": {"HSE06": 1.91, "r2SCAN": 1.93, "r2SCAN_in_the_large_cell": 1.91}}, {"reaction": "v_Al(-2) + H_i(+1) → v_Al–H_i(-1)", "binding_eV": {"HSE06": 2.29, "r2SCAN": 2.27, "r2SCAN_in_the_large_cell": 2.25}}, {"reaction": "v_Al(-1) + H_i(-1) → v_Al–H_i(-2)", "binding_eV": {"HSE06": 2.28, "r2SCAN": 2.17, "r2SCAN_in_the_large_cell": 2.15}}], "by_fermi_level_in_HSE06": [{"fermi_level": "the valence band's top", "reaction": "v_Al(+1) + H_i(+1) + e⁻ → v_Al–H_i(+1)", "binding_eV": {"HSE06": 1.25}}, {"fermi_level": "mid-gap", "reaction": "v_Al(-1) + H_i(-1) → v_Al–H_i(-2)", "binding_eV": {"HSE06": 2.28}}, {"fermi_level": "the conduction band's bottom", "reaction": "v_Al(-3) + H_i(-1) → v_Al–H_i(-2) + 2 e⁻", "binding_eV": {"HSE06": 0.53}}], "between_neutral_defects_in_HSE06": {"binding_eV": {"HSE06": 2.77}, "with_their_carriers_in_the_crystal": []}}, "stable_charges_in_HSE06": [1, 0, -1, -2], "charge_transition_levels": [{"transition": "(+1/0)", "above_valence_band_eV": {"HSE06": 0.16, "r2SCAN": -0.04, "r2SCAN_in_the_large_cell": -0.04}, "below_conduction_band_in_HSE06_eV": 1.93}, {"transition": "(0/-1)", "above_valence_band_eV": {"HSE06": 0.67, "r2SCAN": 0.53, "r2SCAN_in_the_large_cell": 0.54}, "below_conduction_band_in_HSE06_eV": 1.42}, {"transition": "(-1/-2)", "above_valence_band_eV": {"HSE06": 1.03, "r2SCAN": 0.85, "r2SCAN_in_the_large_cell": 0.86}, "below_conduction_band_in_HSE06_eV": 1.06}], "parts_alone": {"v_Al": {"stable_charges_in_HSE06": [1, 0, -1, -2, -3], "charge_transition_levels": [{"transition": "(+1/0)", "above_valence_band_eV": {"HSE06": 0.08, "r2SCAN": -0.07}, "below_conduction_band_in_HSE06_eV": 2.01}, {"transition": "(0/-1)", "above_valence_band_eV": {"HSE06": 0.74, "r2SCAN": 0.57, "r2SCAN_in_the_large_cell": 0.56}, "below_conduction_band_in_HSE06_eV": 1.35}, {"transition": "(-1/-2)", "above_valence_band_eV": {"HSE06": 1.05, "r2SCAN": 0.87, "r2SCAN_in_the_large_cell": 0.88}, "below_conduction_band_in_HSE06_eV": 1.04}, {"transition": "(-2/-3)", "above_valence_band_eV": {"HSE06": 1.38, "r2SCAN": 1.2, "r2SCAN_in_the_large_cell": 1.19}, "below_conduction_band_in_HSE06_eV": 0.72}]}, "H_i": {"stable_charges_in_HSE06": [1, -1], "charge_transition_levels": [{"transition": "(+1/-1)", "above_valence_band_eV": {"HSE06": 1.04, "r2SCAN": 0.81, "r2SCAN_in_the_large_cell": 0.82}, "below_conduction_band_in_HSE06_eV": 1.05}], "levels_of_metastable_charges_between": [{"transition": "(+1/0)", "above_valence_band_eV": {"HSE06": 1.6, "r2SCAN": 1.32, "r2SCAN_in_the_large_cell": 1.32}, "below_conduction_band_in_HSE06_eV": 0.49}, {"transition": "(0/-1)", "above_valence_band_eV": {"HSE06": 0.47, "r2SCAN": 0.31, "r2SCAN_in_the_large_cell": 0.31}, "below_conduction_band_in_HSE06_eV": 1.62}]}}, "states": [{"method": "HSE06, with r²SCAN's change to the finer mesh in its energy", "charge": 2, "stable_for_fermi_levels_eV": null, "net_spin_μB": 0, "structure": "One H lies between the sites, with 1 As at 1.50 Å. A 4-fold site of Al is empty, 1.14 Å from the H.", "energy_eV": {"HSE06": 526.387}, "of_which_Kumagai_Oba_correction_eV": 0.272}, {"method": "HSE06, with r²SCAN's change to the finer mesh in its energy", "charge": 1, "stable_for_fermi_levels_eV": [0.0, 0.16], "net_spin_μB": 1, "structure": "One H lies between the sites, with 1 As at 1.51 Å. A 4-fold site of Al is empty, 1.12 Å from the H. Its largest moments, in μB, are 0.64 on As, 0.64 on As and -0.59 on As. With opposed moments it may be a broken-symmetry stand-in, in which case the true spin state and the gaps to other spins may differ.", "energy_eV": {"HSE06": 525.828}, "of_which_Kumagai_Oba_correction_eV": 0.065, "nearest_atoms": ["H -0.32 0.32 -0.32", "As -1.20 1.19 -1.19", "As -1.16 -1.84 1.84", "As 1.83 -1.87 -1.18", "As 1.83 1.19 1.87", "Al 0.34 2.56 -2.56", "Al -2.56 -0.35 -2.56", "Al -2.56 2.56 0.35"]}, {"method": "HSE06, with r²SCAN's change to the finer mesh in its energy", "charge": 0, "stable_for_fermi_levels_eV": [0.16, 0.67], "net_spin_μB": 2, "structure": "One H lies between the sites, with 1 As at 1.51 Å. A 4-fold site of Al is empty, 1.16 Å from the H. Its largest moments, in μB, are 0.45 on As, 0.44 on As and 0.43 on As.", "energy_eV": {"HSE06": 525.988}, "of_which_Kumagai_Oba_correction_eV": 0, "nearest_atoms": ["H -0.33 0.34 -0.34", "As -1.21 1.20 -1.20", "As -1.01 -1.73 1.73", "As 1.73 -1.73 -1.01", "As 1.73 1.01 1.73", "Al 0.35 2.55 -2.55", "Al -2.55 2.55 0.36", "Al -2.55 -0.36 -2.55"], "next_state_found": {"method": "HSE06, with r²SCAN's change to the finer mesh in its energy", "higher_by_eV": {"HSE06": 0.02}, "net_spin_μB": 0, "structure": "One H lies between the sites, with 1 As at 1.51 Å. A 4-fold site of Al is empty, 1.14 Å from the H. Its largest moments, in μB, are -0.61 on As and 0.61 on As. With opposed moments it may be a broken-symmetry stand-in, in which case the true spin state and the gaps to other spins may differ."}}, {"method": "HSE06, with r²SCAN's change to the finer mesh in its energy", "charge": -1, "stable_for_fermi_levels_eV": [0.67, 1.03], "net_spin_μB": 1, "structure": "One H lies between the sites, with 1 As at 1.51 Å. A 4-fold site of Al is empty, 1.14 Å from the H. Its largest moments, in μB, are 0.60 on As.", "energy_eV": {"HSE06": 526.662}, "of_which_Kumagai_Oba_correction_eV": 0.153, "nearest_atoms": ["H -0.34 -0.33 0.32", "As -1.19 -1.19 1.22", "As -0.94 1.64 -1.57", "As 1.68 -0.95 -1.57", "As 1.81 1.79 1.12", "Al -2.53 -2.54 -0.35", "Al -2.55 0.36 2.54", "Al 0.37 -2.56 2.54"], "next_state_found": {"method": "HSE06, with r²SCAN's change to the finer mesh in its energy", "higher_by_eV": {"HSE06": 0.05}, "net_spin_μB": 1, "structure": "One H lies between the sites, with 1 As at 1.51 Å. A 4-fold site of Al is empty, 1.14 Å from the H. Its largest moments, in μB, are 0.33 on As and 0.31 on As."}}, {"method": "HSE06, with r²SCAN's change to the finer mesh in its energy", "charge": -2, "stable_for_fermi_levels_eV": [1.03, 2.09], "net_spin_μB": 0, "structure": "One H lies between the sites, with 1 As at 1.51 Å. A 4-fold site of Al is empty, 1.13 Å from the H.", "energy_eV": {"HSE06": 527.692}, "of_which_Kumagai_Oba_correction_eV": 0.525, "nearest_atoms": ["H -0.33 -0.32 0.32", "As -1.19 -1.20 1.20", "As -0.97 1.61 -1.61", "As 1.62 -0.98 -1.62", "As 1.62 1.62 0.98", "Al -2.53 0.36 2.54", "Al -2.53 -2.54 -0.36", "Al 0.37 -2.54 2.54"]}], "search": {"charges_tried": [-4, -3, -2, -1, 0, 1, 2, 3, 4], "r2SCAN_relaxations_in_the_small_cell": 488, "r2SCAN_relaxations_in_the_main_cell": 69, "HSE06_relaxations": 12}, "host_crystal": {"lattice": "relaxed in r²SCAN", "primitive_cell_Å": ["2.8390 -2.8390 0.0000", "-2.8390 0.0000 -2.8389", "2.8390 2.8390 0.0000"], "atoms_Å": ["Al 0.0000 0.0000 0.0000", "As 1.4195 -1.4195 -1.4195"], "static_permittivity_in_r2SCAN_xx_yy_zz": [10.2, 10.2, 10.2], "supercells": {"small": {"atoms": 64, "nearest_image_Å": 11.4}, "main": {"atoms": 216, "nearest_image_Å": 17.0, "matrix": [[-3, -6, -3], [-3, 0, 3], [-3, 0, -3]], "k_point": [0.23, -0.23, -0.25]}, "large": {"atoms": 512, "nearest_image_Å": 22.7}}}, "notes_on_the_results": {"notes_with_values_in_HSE06_unless_they_name_another_method": ["v_Al–H_i(0) has another spin within 0.1 eV, so its spin is undecided.", "In r²SCAN, at some Fermi levels, the atoms of v_Al–H_i are lower as another defect of charge +2, which isn't counted. There: One As lies on a 4-fold site of Al, with 3 As at 2.48 to 2.49 Å and 1 H at 3.18 Å. One H lies between the sites, with 2 Al at 1.87 to 1.88 Å. A 4-fold site of As is empty, 2.34 Å from the As and 1.10 Å from the H. Those two atoms are 3.18 Å apart.", "v_Al–H_i(+2) has a state in which atoms of the host have joined or left their sites to take the further holes, which isn't counted. It would lie under the less positive charges for a Fermi level below 0.18 eV.", "v_Al(+1) is metastable: in r²SCAN the same atoms are 0.49 eV lower as another defect, which isn't counted and wasn't itself searched. There: One As lies on a 4-fold site of Al, with 3 As at 2.49 Å. A 4-fold site of As is empty, 2.35 Å from the As.", "v_Al(+1) has another spin within 0.1 eV, so its spin is undecided.", "v_Al(0) has another spin within 0.1 eV, so its spin is undecided.", "v_Al(-1) has another spin within 0.1 eV, so its spin is undecided.", "In r²SCAN, at some Fermi levels, the atoms of v_Al are lower as another defect of charge +3, which isn't counted. There: One As lies on a 4-fold site of Al, with 3 As at 2.49 Å. A 4-fold site of As is empty, 2.28 Å from the As."]}, "run_times": ["search of many r²SCAN relaxations, four at a time, in the small cell, 14 runs (63 to 65 atoms): 836 to 2,735 s each on 16 vCPUs (AMD EPYC, Intel Xeon).", "r²SCAN relaxation, in the main cell, 70 runs: 5 to 21 s each on one H100.", "HSE06 band edges, in the primitive cell (2 atoms): 7 s on 32 vCPUs (AMD EPYC).", "r²SCAN band edges, in the primitive cell, 2 runs (2 atoms): 5 to 24 s each on 32 vCPUs (AMD EPYC).", "HSE06 relaxation, in the main cell, 13 runs: 11 to 73 s each on one H100.", "r²SCAN single point, in the main cell on 2×2×2 k-points, 18 runs: 8 to 17 s each on one H100.", "r²SCAN single point, in the main cell, 7 runs: 4 to 7 s each on one H100.", "r²SCAN relaxation, in the large cell, 5 runs: 11 to 28 s each on one H100."]}